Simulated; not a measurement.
{"formula": "NiGe2", "space_group": "C2/m", "property": "Bader charges", "method": {"name": "r²SCAN, with Bader's analysis of the density", "program": "our DFT code", "known_error": "In our tests on over 100 crystals, our DFT code's and VASP's mean charges of an element differed by 0.01 e in the median, and by about 0.3 e at most, in perchlorates, where our DFT code's match a calculation with all the electrons."}, "notes": ["A Bader charge is not an oxidation state: in a salt it's usually smaller, and in an alloy it also counts how the atoms share the space.", "Our own script averages the atoms' charges, and gives any maximum of the density on a bond between two like atoms of a non-metal or metalloid to those atoms.", "Electrons between the atoms, as in an electride, count as an atom's unless the density has a maximum there."], "caution": "The crystal's structure or ground state is in some doubt; see the notes after the results.", "values": {"mean_charges_e": {"Ni": -0.26, "Ge": 0.13}, "mean_basin_volumes_Å3": {"Ni": 12.4, "Ge": 16.3}}, "structure": {"cell": {"a": 8.309, "b": 3.66, "c": 6.964, "beta": 121.78}, "sites": [["Ni", "4i", 0.1538, 0, 0.1923], ["Ge", "4i", 0.171, 0, 0.5603], ["Ge", "4i", 0.4057, 0, 0.1047]], "relaxed_in": "r²SCAN", "starting_structure": "a calculated one from the Alexandria database"}, "ground_state": {"method": "r²SCAN", "program": "our DFT code", "energy_above_hull_meV_per_atom": 150, "magnetic_order": "none"}, "notes_on_the_results": {"notes": ["The remaining notes are on the crystal's structure and ground state.", "Another structure of this formula, one built by analogy with a form of NiSi₂, in space group Fm-3m, lies 87 meV per atom below the crystal.", "Another structure of this formula, one from the Materials Project in space group Cmce, lies 61 meV per atom below the crystal."]}, "run_times": {"this_property": ["Our DFT code, r²SCAN single point with Bader charges (6 atoms, 1,029 k-points): 45 s on 4 vCPUs (Intel Xeon)."]}}